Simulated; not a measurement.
{"formula": "K3Cr3TiO8", "space_group": "R-3m", "property": "electric field gradients and quadrupole couplings", "method": {"name": "r²SCAN+U (U = 1 eV on Cr and 1.4 eV on Ti)", "program": "dft", "known_error": "In our tests on 74 crystals, none a known magnet or with a U, 83 quadrupole couplings lay typically 10% from the measured ones, but small ones can be far off, and in four salts with nearly degenerate d orbitals Fe's Mössbauer splittings were mostly 1.6 to 3 times too large."}, "notes": ["The gradients are for atoms at rest. Vzz is the tensor's principal value of largest size. A coupling is the size of eQVzz/h, for the isotope's tabulated quadrupole moment Q (Stone, IAEA, INDC(NDS)-0833, 2021). A site's number counts its element's sites in the structure's order.", "The remaining notes are on the crystal's structure and ground state.", "In our tests on oxides, the gap in r²SCAN with a U missed measured ones by 0.5 eV on average, and was about as often too wide as too narrow.", "r²SCAN+U can choose the wrong magnetic order, or give one to a crystal that really has none."], "caution": "The crystal's structure or ground state is in some doubt; see the notes after the results.", "values": {"sites": {"K": {"Vzz_1e21_V_per_m2": -6.56, "asymmetry": 0.51, "isotope": "39K", "quadrupole_coupling_size_MHz": 9.57, "highest_NQR_line_MHz": 4.99}, "Cr": {"Vzz_1e21_V_per_m2": -1.46, "asymmetry": 0.45, "isotope": "53Cr", "quadrupole_coupling_size_MHz": 5.31, "highest_NQR_line_MHz": 2.74}, "Ti": {"Vzz_1e21_V_per_m2": 3.46, "asymmetry": 0.0, "Vzz_axis": "along c", "isotope": "49Ti", "quadrupole_coupling_size_MHz": 20.7, "highest_NQR_line_MHz": 4.43}, "O1": {"Vzz_1e21_V_per_m2": -1.91, "asymmetry": 0.09, "isotope": "17O", "quadrupole_coupling_size_MHz": 1.18, "highest_NQR_line_MHz": 0.354}, "O2": {"Vzz_1e21_V_per_m2": -2.8, "asymmetry": 0.29, "isotope": "17O", "quadrupole_coupling_size_MHz": 1.74, "highest_NQR_line_MHz": 0.512}}}, "structure": {"cell": {"a": 5.993, "c": 18.368}, "sites": [["K", "9d", 0.5, 0, 0.5], ["Cr", "9e", 0.5, 0, 0], ["Ti", "3a", 0, 0, 0], ["O", "6c", 0, 0, 0.2777], ["O", "18h", 0.1631, 0.8369, 0.0558]], "relaxed_in": "r²SCAN+U (U = 1 eV on Cr and 1.4 eV on Ti)", "starting_structure": "a calculated one from the Alexandria database"}, "ground_state": {"method": "r²SCAN+U", "program": "dft", "energy_above_hull_meV_per_atom": 20, "magnetic_order": "antiferromagnetic"}, "notes_on_the_results": {"notes": ["The gradients are those of the magnetic state, whose order, uneven filling of the orbitals or slight distortion can give a site a gradient or an asymmetry that the structure's symmetry forbids. Where it makes a site's atoms differ, the largest is given. Vzz runs from −2.80 to −2.71 at O2. An NQR line leaves out the hyperfine field of that order, which would split it.", "The remaining notes are on the crystal's structure and ground state.", "In its magnetic order, a distortion shifts atoms by up to 0.01 Å, which is averaged out in the structure that is given."]}, "run_times": {"this_property": ["r²SCAN+U single point with electric field gradients (30 atoms, 100 k-points, spin-polarised): 2.3 min on 16 vCPUs (Intel Xeon)."]}}